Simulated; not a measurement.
{"formula": "TiRhAs", "space_group": "F-43m", "property": "spin–orbit splittings at the band edges", "method": {"name": "r²SCAN with spin–orbit coupling", "program": "dft", "known_error": "In our tests on 11 semiconductors with no atom heavier than tellurium, r²SCAN's split-off energies were typically 5% under the measured ones (in Carrier and Wei, arXiv:cond-mat/0403409), while its gaps are usually too narrow, and its spin splittings have had only one test against measurement (Sakano et al., arXiv:1205.3005)."}, "notes": ["The bands, and so the gap, were made self-consistent with spin–orbit coupling, with no atom moved."], "values": {"r²SCAN_gap_without_the_coupling_eV": 1.04, "r²SCAN_gap_with_the_coupling_eV": 1.0, "valence_top_at": "Γ", "conduction_bottom_at": "X", "valence_split_off_energy_eV": 0.14, "valence_spin_splitting_meV": 0, "conduction_spin_splitting_meV": 0, "conduction_spin_splitting_coefficient_α_eV_Å": "under 0.05"}, "structure": {"cell": {"a": 5.856}, "sites": [["Ti", "4a", 0, 0, 0], ["Rh", "4c", 0.25, 0.25, 0.25], ["As", "4b", 0.5, 0.5, 0.5]], "relaxed_in": "r²SCAN", "starting_structure": "a calculated one from the Open Quantum Materials Database"}, "ground_state": {"method": "r²SCAN", "program": "dft", "energy_above_hull_meV_per_atom": 0, "magnetic_order": "none"}, "notes_on_the_results": {"notes": ["Without the coupling, the valence edge at Γ is a threefold level. With it, the edge there is fourfold, counting spins, and a twofold level lies 143 meV lower, which is the split-off energy.", "Without the coupling, the conduction edge isn't a threefold level that lies clear of the other bands, so it gets no split-off energy.", "Spins at the valence edge: the band's two branches lie within 1 meV of each other. At Γ the level is fourfold, or nearly, so no one linear coefficient describes it.", "Spins at the conduction edge: the band's two branches lie within 1 meV of each other. Near X they have no splitting that is linear in k, or one with a coefficient under 0.05 eV Å. The fit gives about 0.005, which is too small to be resolved here.", "The remaining notes are on the crystal's structure and ground state.", "At its size, the gap in r²SCAN is typically 20 to 40% too narrow, by our tests, and can be under half the real one."]}, "run_times": {"this_property": ["r²SCAN+SOC single point with band energies (3 atoms, 6×6×6 k-mesh, with a search for the band edges over many further k-points): 11 s on 4 vCPUs (AMD EPYC)."]}}